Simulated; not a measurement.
{"formula": "C17H13NO5", "space_group": "P-1", "property": "orbital make-up of the electronic states", "method": {"name": "r²SCAN+rVV10, with Löwdin's projections of the states", "program": "our DFT code", "known_error": "In our tests on 61 crystals, our DFT code and VASP agreed within 0.05 eV on a centre and 1 point on a share nine times in ten, but another choice of orbitals often changes a share by 10 to 60% of itself, and typically moves a centre by 0.1 eV, or by 0.3 for an early metal's d and 0.7 for a metal's p."}, "notes": ["Our DFT code projects the states on free atoms' orbitals, made orthogonal by Löwdin's method, and our own script averages over energy, so counts and shares are approximate.", "A shell's centre is the mean energy of the middle 80% of its filled states, over all its element's atoms, and its marks are the means around their 10% and 90% points. Its count includes its share of the bonds, so a formally empty shell has one too.", "What a shell has below the lowest energy that is counted, as in the 2s bands of N, O and F, is left out, so its count can be short.", "Energies are from the valence-band top, and states are counted down to −12 eV. A shell may have gaps between its marks, so its centre is a mean and needn't be a level. Weight in a distant band can pull a mark far out, and the centre too.", "The shares of the highest filled and the lowest empty state are means over any states that are degenerate with them. Those within 0.3 eV can differ, since a flatter band nearby can outweigh that state.", "The rest of the states lies in shells that aren't named, such as most elements' outer s, or in no orbital, as between the atoms.", "The remaining notes are on the crystal's structure and ground state.", "In a crystal of molecules, the gap in r²SCAN+rVV10 was typically 35 to 45% narrower than by G₀W₀ in our tests."], "values": {"filled_shells": {"C 2p": {"electrons_per_atom": 2.6, "centre_eV": -5.41, "lower_mark_eV": -9.9, "upper_mark_eV": -1.3}, "H 1s": {"electrons_per_atom": 0.6, "centre_eV": -6.04, "lower_mark_eV": -9.8, "upper_mark_eV": -3.2}, "O 2p": {"electrons_per_atom": 4.4, "centre_eV": -4.92, "lower_mark_eV": -9.1, "upper_mark_eV": -1.6}, "N 2p": {"electrons_per_atom": 3.6, "centre_eV": -4.18, "lower_mark_eV": -9.3, "upper_mark_eV": -1.4}}, "shares_within_0.3_eV_of_the_valence_band_top_percent": {"C 2p": 75, "O 2p": 17, "N 2p": 7, "the rest": 1}, "shares_within_0.3_eV_of_the_conduction_band_bottom_percent": {"C 2p": 79, "O 2p": 11, "N 2p": 7, "the rest": 3}, "shares_of_the_highest_filled_state_percent": {"C 2p": 73, "O 2p": 22, "N 2p": 4, "the rest": 1}, "shares_of_the_lowest_empty_state_percent": {"C 2p": 79, "O 2p": 13, "N 2p": 5, "the rest": 2}}, "structure": {"cell": {"a": 6.493, "b": 7.129, "c": 15.218, "alpha": 80.46, "beta": 78.42, "gamma": 74.09}, "sites": [["C", "2i", 0.0061, 0.0216, 0.2857], ["C", "2i", 0.008, 0.4674, 0.319], ["C", "2i", 0.0244, 0.6052, 0.1832], ["C", "2i", 0.0408, 0.3638, 0.4068], ["C", "2i", 0.0815, 0.6844, 0.0944], ["C", "2i", 0.0837, 0.2396, 0.957], ["C", "2i", 0.098, 0.7908, 0.4476], ["C", "2i", 0.1139, 0.1493, 0.573], ["C", "2i", 0.1298, 0.6842, 0.5323], ["C", "2i", 0.1626, 0.0357, 0.6524], ["C", "2i", 0.1926, 0.3914, 0.7827], ["C", "2i", 0.2209, 0.9601, 0.3034], ["C", "2i", 0.2575, 0.3064, 0.4294], ["C", "2i", 0.2652, 0.8469, 0.3828], ["C", "2i", 0.2996, 0.2408, 0.9207], ["C", "2i", 0.3601, 0.317, 0.8317], ["C", "2i", 0.4874, 0.7355, 0.8863], ["H", "2i", 0.0454, 0.1788, 0.0267], ["H", "2i", 0.1897, 0.815, 0.7918], ["H", "2i", 0.2483, 0.6847, 0.0664], ["H", "2i", 0.291, 0.6436, 0.5505], ["H", "2i", 0.3283, 0.9859, 0.6649], ["H", "2i", 0.3474, 0.0088, 0.2547], ["H", "2i", 0.348, 0.2512, 0.1152], ["H", "2i", 0.3706, 0.8544, 0.9198], ["H", "2i", 0.4292, 0.7996, 0.3978], ["H", "2i", 0.4238, 0.1794, 0.9629], ["H", "2i", 0.4454, 0.3422, 0.2365], ["H", "2i", 0.4691, 0.5947, 0.9242], ["H", "2i", 0.4741, 0.6797, 0.1972], ["O", "2i", 0.0297, 0.8614, 0.7906], ["O", "2i", 0.2031, 0.4775, 0.6955], ["O", "2i", 0.2812, 0.2009, 0.5134], ["O", "2i", 0.421, 0.3409, 0.3833], ["O", "2i", 0.4418, 0.7542, 0.7974], ["N", "2i", 0.1481, 0.5131, 0.2499]], "relaxed_in": "r²SCAN+rVV10", "starting_structure": "a measured one from the Crystallography Open Database"}, "ground_state": {"method": "r²SCAN+rVV10", "program": "our DFT code", "energy_above_hull_meV_per_atom": 230, "magnetic_order": "none"}, "run_times": {"this_property": ["Our DFT code, r²SCAN+rVV10 single point with density of states (72 atoms, 48 k-points, 288-point k-mesh for the density of states): 4.5 min on 16 vCPUs (Intel Xeon)."]}}